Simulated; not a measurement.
{"formula": "Cu2BeSnS4", "space_group": "I-42m", "property": "point defect", "of": {"defect": "Cu on Sn's site"}, "method": {"name": "r²SCAN supercell at one k-point, searched from several starting structures in PBEsol, corrected for its size, and set against HSE06's band edges", "program": "VASP 6.6.1, with our DFT code for the band edges and the permittivity, and pydefect 0.10.1 for the correction"}, "notes": ["Charges from +1 to −3 were calculated, in a supercell of 48 atoms whose images lie 9.9 Å apart. There, at one mean-value k-point, away from Γ, VASP relaxed 16 defect structures with PBEsol, and then, with r²SCAN, the best at each charge that the defect held. A relaxation stops, often at its first step in the second functional, once it is predicted to gain under 4 meV more in the first or 8 meV in the second, and that gain is counted. One that runs out of steps may have up to 50 meV left. The size correction (after Kumagai and Oba) uses a static permittivity of 9.6 to 10.8 by axis, from our DFT code's perturbation theory with r²SCAN. That functional gives this crystal a direct gap of only 0.34 eV, so the permittivity is a rough one, from a coarse k-mesh that avoids the points of high symmetry.", "The remaining notes are on the crystal's structure and ground state.", "r²SCAN puts Cu's and Ag's filled d levels too high, so such a compound's gap is typically 0.6 to 1.1 eV too narrow, and can close."], "caution": "Some of these results are doubtful; see the notes after them.", "values": {"host_band_gap_eV": 1.16, "stable_charges": [0, -1], "further_charges_may_be_stable": true, "transition_levels": [{"charges": "0/-1", "above_valence_band_eV": null, "below_conduction_band_eV": null}], "formation_energy_with_fermi_level_at_valence_band_top_eV": {"+1": 1.51, "0": null, "-1": 1.89, "-2": 3.08, "-3": 4.8}, "formation_energy_with_fermi_level_in_mid_gap_eV": null, "growth_for_these_energies": {"favours_the_defect": "most", "chemical_potentials_from_elements_at_0_K_eV": {"Cu": 0.0, "Sn": -0.14}, "in_equilibrium_with": ["the phases into which the crystal would decompose, in its place", "solid SnS from the Materials Project", "solid Cu₃SnS₄ from Alexandria"]}, "unpaired_electrons": {"0": null, "-1": 2}}, "structure": {"cell": {"a": 5.23, "c": 10.712}, "sites": [["Cu", "4d", 0, 0.5, 0.25], ["Be", "2a", 0, 0, 0], ["Sn", "2b", 0, 0, 0.5], ["S", "8i", 0.2243, 0.2243, 0.1255]], "relaxed_in": "r²SCAN", "starting_structure": "a calculated one, made by putting other elements into a structure from the Materials Project or the Crystallography Open Database and relaxing it with the learned potential PET-OMat"}, "ground_state": {"method": "r²SCAN", "program": "our DFT code", "energy_above_hull_meV_per_atom": 26, "magnetic_order": "none"}, "notes_on_the_results": {"notes": ["Aligned by the mean electrostatic potential, HSE06's valence-band top lies 0.69 eV below r²SCAN's, and its conduction-band bottom 0.10 eV above r²SCAN's, whose gap is 0.36 eV with the supercell's settings. These values leave out spin–orbit coupling, which hardly changes the ground state's gap. Unless it is said below, a deep level stays put while those edges move, so its depth changes by that edge's shift.", "No positive state was found to be stable in the gap (though the crossing (+1/0) lies only 0.35 eV inside the valence band). It isn't clear whether one of its orbitals shifts with a band edge from r²SCAN to HSE06, which leaves its acceptor level (between 0.19 and 0.72 eV above the valence-band top) unsettled.", "At a charge of −1, with two unpaired electrons, it has 4 S at 2.30 to 2.33 Å, where Sn had 4 S at 2.44 Å. At a charge of 0, with three unpaired electrons, it has 4 S at 2.31 Å, where Sn had 4 S at 2.44 Å.", "These energies put the crystal 26 meV per atom above its competing phases of other formulas, which is within the functional's error, so it is taken as level with them, which narrows the chemical potentials' range or fixes them.", "At a charge of −1 the defect can capture a hole from the valence-band top, which frees 0.72 eV. Its luminescence isn't settled, since its level (0/−1) turns on whether one of its orbitals moves with a band edge, which is in doubt, so these numbers are only for information. The atoms then move, by 0.7 amu^½ Å in mass-weighted distance, and give 0.07 eV to phonons, so the emission peaks at 0.65 eV. Of that relaxation, 0.04 eV is the correction for the cell's size, mostly for the ions' polarisation beyond it. The motion and its forces are only those within the cell. They relax too little within the cell for the phonons' energy to be told from noise, but by a classical estimate the band is 0.14 eV wide at half its height at 300 K. As it came, that energy is 31 meV, for a Huang–Rhys factor of 2.3, which is only for information. The two states' parabolas cross 1.5 eV up, which is the classical barrier to capture without light. Any error in HSE06's gap passes into these energies.", "Where Cu has a partly filled d or f shell, its levels are less sure, since r²SCAN misplaces such a shell. The spin isn't settled, since with one unpaired electron the charge of 0 lies only about 0.05 eV higher than with three.", "These numbers aren't settled, and are only for information. With the Fermi level at the valence-band top, the formation energy came out at 1.16 eV at a charge of 0. Counted from the valence-band top, the runs put the level (0/−1) at 0.72 eV. In mid-gap the formation energy came out at 1.16 eV.", "At a charge of +1, where it isn't stable, the last carriers may be the band's own, which only so small a cell holds near the defect. The size correction reaches 2.4 eV, so the energy at a charge of −3 is less sure. Each charge's spin was chosen at a k-point that splits degenerate levels, and in PBEsol unless another came close there, so a higher one may be the true one. Only the nearest neighbours are listed, so longer bonds may be left out."], "on_the_method": {"known_error": "This sort of defect wasn't checked systematically, but donors' levels deeper than 0.1 eV were 0.4 eV from measured ones on average, and anion vacancies' 0.6 eV; formation energies were 0.5 eV off for Schottky and Frenkel pairs, nearly all in halides, and a like calculation of neutral oxygen vacancies was 0.8 eV off."}}, "run_times": {"this_property": ["Our DFT code, HSE06 single point with band energies (8 atoms, 5×5×5 k-mesh, bands at 1 k-point): 39 s on 16 vCPUs (AMD EPYC).", "Our DFT code, r²SCAN single point with band energies (8 atoms, 147 k-points, bands at 4 k-points): 9 s on 4 vCPUs (AMD EPYC).", "Our DFT code, r²SCAN DFPT permittivity and Born charges with their ground state (8 atoms, 75 k-points): 4.8 min on 4 vCPUs (AMD EPYC).", "Our DFT code, r²SCAN DFPT Γ-point phonons with their ground state (8 atoms, 75 k-points): 15 min on 4 vCPUs (AMD EPYC).", "pydefect, finite-size charge corrections, 18 runs: 2 to 3 s each on 4 vCPUs (AMD EPYC), summing to 40 s.", "Its runs, timed or not, include those on the perfect crystal, and any on an element, but not those behind its hull of competing phases."]}}